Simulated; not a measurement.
{"property": "adsorption energy", "adsorbate": "SiMe2Cl2", "adsorbate_name": "dichlorodimethylsilane", "adsorbate_formula": "C2H6Cl2Si", "surface": "bare cubic TaN(100), distorted", "series": ["Adsorption of the methylchlorosilanes on bare cubic TaN(100), distorted, changing the number of Cl"], "definition": "The energy of the slab with one adsorbate, less those of the relaxed clean slab and the free adsorbate, so that a negative one means binding. It has no zero-point, thermal or spin–orbit term.", "method": "Plane-wave PAW DFT, with a dipole correction and Gaussian smearing of 0.2 eV, extrapolated to none. r²SCAN+rVV10 relaxed the slabs at a cutoff of 570 eV with a Γ-centred 3×3 mesh. rev-vdW-DF2 and vdW-DF2 each relaxed the lowest structure and its references again, with no search of its own (so a looser form may be lower in it) and with the slab scaled to its own lattice, at 510 eV (570 for vdW-DF2). The free adsorbate is in a box, at Γ with 0.01 eV of smearing, relaxed from a conformer that the learned potential OrbMol chose. The DFT code's cutoffs are the middle of a smooth edge, and its single points have its search for lower electronic states. The slab's runs have no spin.", "slab": "The slab was cut from the bulk crystal, with 3 atomic layers. The lowest is held at the bulk's places. The best arrangements from annealing with the learned potential PET-MAD-S were at most 0.01 eV lower in DFT. Its cell has 48 Ta and 48 N, and one adsorbate on one side, which is 0.65 per nm².", "search": "The learned potential PET-MAD with D3 and another learned potential proposed poses from 240 starts and 48 further moves. DFT took a few steps in 12 trials, and went on to relax 4. The search was for the whole molecule, and didn't look for its reactions, whose products may lie much lower. Starts were put in contact, so a barrier may lie between the gas and a structure here.", "known_errors": "Against 5 measured energies of small molecules on RuO₂, IrO₂ and TiN, r²SCAN+rVV10 failed our check. It missed them by 0.47 eV on average (41% of their mean), mostly binding too strongly. The other methods' errors in the energies were 31% in rev-vdW-DF2, 17% in vdW-DF2 and 36% in RPBE. None of those adsorbates had Cl or Si. Against the RPA on its own structures, on Cu, Ru, Mo and TiN, r²SCAN+rVV10 bound molecules more strongly by 0.42 eV on average (44%, in 38 cases), and atoms and radicals by 0.45 eV (12%, in 17). rev-vdW-DF2 did so by 21% and 13%. In 70 random cases, two searches that were at least as thorough as this one differed by over 0.05 eV in five (by up to 1.2 eV, or about 50%), and in a sixth only one of them found a minimum with the molecule whole. So a lower structure is missed in a few per cent or more. In 25 cases, 1.3 to 2 times the area moved the energy by 0.02 eV on average (1%), and 0.19 at most. On ten metallic faces two more held layers moved CO's and O's energies by 0.06 eV on average (2%), and by 0.13 at most. ", "notes": ["Real cubic TaN has vacancies. This perfect, thin slab distorts, which lifts one top N in four and lowers the energy by about 0.17 eV for each top Ta. That pattern is this cell's, not a measured one, and an adsorbate can change it.", "The energies here count from a higher, metastable form."], "doubts": ["Some of these results are doubtful; see the notes after them."], "adsorption_energy_eV": {"r²SCAN+rVV10": -2.5, "rev-vdW-DF2": -2.14, "vdW-DF2": null}, "why_null": {"vdW-DF2": "It didn't keep this form in that functional. It is split into C2H6ClSi (bonded to the surface's N and Ta) and Cl (bonded to the surface's Ta). Within the adsorbate 1 Si–Cl bond opened."}, "agreement": "The 2 functionals agree on the sign. They span 0.36 eV, or 14% of r²SCAN+rVV10's value.", "lower_product_from_another_start": {"about": "So in r²SCAN+rVV10 the whole adsorbate is at best metastable. The barrier to this wasn't calculated and may be high, and other products may lie lower.", "binding": "It is split into C2H6ClSi (bonded to the surface's Ta) and Cl (bonded to the surface's Ta). Within the adsorbate 1 Si–Cl bond opened.", "energy_from_the_same_zero_eV": {"r²SCAN+rVV10": -3.05, "rev-vdW-DF2": -2.78, "vdW-DF2": -2.43}}, "in_r²SCAN+rVV10": {"geometry": {"about": "A bond here is a distance within 0.4 Å of the sum of two covalent radii, or 0.3 Å with H.", "binding": "2 of its Cl are each bonded to 1 Ta of the surface; its Si is bonded to 1 N of the surface.", "bonds_to_the_surface": {"adsorbate Cl (which had bonds to 1 Si) to surface Ta (which had 5 N among its neighbours)": {"ang": [2.55, 2.55], "bond_index_ICOBI": [0.44, 0.43]}, "adsorbate Si (which had bonds to 2 C and 2 Cl) to surface N (which had bonds to 5 Ta)": {"ang": [1.76], "bond_index_ICOBI": [0.84]}}, "height_of_its_lowest_Cl_over_the_outermost_N_ang": 1.85, "its_most_changed_bonds_free_and_adsorbed_ang": {"Si–Cl": [[2.058, 2.429], [2.059, 2.426]], "Si–C": [[1.847, 1.864], [1.848, 1.865]]}, "largest_move_in_the_slab_but_for_H_ang": {"N": 0.35}, "shortest_distance_to_its_periodic_images_ang": 8.51}, "parts_of_the_energy_eV": {"straining_the_slab": 0.5, "straining_the_adsorbate": 3.03, "joining_the_two_in_those_shapes": -6.03}, "rVV10's_term_within_the_whole_eV": -0.58, "bader_charges_e": {"net_on_the_adsorbate's_atoms": 0.06, "at_its_closest_bonds_before_and_after": {"adsorbate Cl (which had bonds to 1 Si)": [-0.79, -0.72], "surface Ta (which had 5 N among its neighbours)": [1.81, 1.83], "adsorbate Si (which had bonds to 2 C and 2 Cl)": [2.97, 2.91], "surface N (which had bonds to 5 Ta)": [-1.67, -1.95]}}, "dipole_of_the_free_adsorbate_debye": 2.35, "work_function_clean_and_covered_eV": [3.35, 3.28], "d_band_centre_of_the_clean_site_from_the_fermi_level_eV": {"Ta": 0.54}, "other_relaxed_structures": [{"binding": "2 of its Cl are each bonded to 1 Ta of the surface; its Si is bonded to 1 N of the surface. Within the slab 1 Ta–N bond opened.", "closest_bonds": ["adsorbate Cl (which had bonds to 1 Si) to surface Ta (which had 5 N among its neighbours), 2.54 Å", "adsorbate Cl (which had bonds to 1 Si) to surface Ta (which had 5 N among its neighbours), 2.57 Å"], "energy_from_the_same_zero_eV": -2.45}], "structure": {"about": "In Å, from the slab's nearest atom, with z along the outward normal.", "cell_ang": [[12.409, 0.0, 0.0], [0.0, 12.409, 0.0], [0.0, 0.0, 26.0]], "adsorbate": ["Si -0.02 -0.01 1.76", "C -1.10 -1.27 2.61", "H -0.62 -1.59 3.53", "H -2.09 -0.88 2.84", "H -1.21 -2.16 1.98", "C 1.02 1.19 2.73", "H 0.46 1.53 3.60", "H 1.21 2.09 2.13", "H 1.97 0.77 3.04", "Cl -1.78 1.65 1.59", "Cl 1.76 -1.65 1.60"], "nearest_atoms_of_the_slab": ["N 0.00 0.00 0.00", "Ta -1.46 1.46 -0.93", "Ta 1.44 -1.47 -0.92", "Ta -1.43 -1.46 -1.03", "N 0.00 -3.14 -0.76", "N -3.10 3.08 -0.95", "Ta 1.42 1.42 -1.01", "N 3.10 -3.13 -0.95", "N 0.04 3.10 -0.73", "N 3.10 -0.01 -0.93", "N -3.16 -0.04 -0.91", "N -3.07 -3.11 -0.92", "N 3.09 3.06 -0.91"]}}, "as_the_other_functionals_relaxed_it": {"rev-vdW-DF2": {"lattice_longer_by_percent": 0.4, "bond_from_its_Cl_to_Ta_ang": 2.54}}, "orbital_levels_from_the_vacuum_eV": {"about": "An empty level within 1.2 eV of the vacuum is left out.", "r²SCAN+rVV10": {"free_adsorbate": {"highest_filled": -7.6}}}, "notes_on_the_results": {"doubts": ["It counts as whole, but has 1 Si–Cl bond stretched by over 18%, and so has gone part of the way to a reaction."]}, "runs_below": "They are those on the slab with its adsorbate, and any that ran out of memory. The references' had like inputs, and are left out with their warnings. The first steps were stopped after six on purpose, which the DFT code can call a failure.", "run_times": ["run in the DFT code that needed more memory, 19 runs: 126 to 647 s each on 8 vCPUs (AMD EPYC, Intel Xeon).", "relaxations with a learned potential, and not DFT (107 atoms): 43 s on one shared H100.", "search for poses with the learned potential PET-MAD-S 1.6.0 and D3 (107 atoms): 716 s on 16 vCPUs (Intel Xeon).", "r²SCAN+rVV10 first steps from several poses in the DFT code, 4 runs (107 atoms): 443 to 2,746 s each on 16 vCPUs (AMD EPYC, Intel Xeon).", "r²SCAN+rVV10 relaxation, 4 runs (107 atoms): 950 to 2,665 s each on 16 vCPUs (AMD EPYC, Intel Xeon).", "r²SCAN+rVV10 single point, 3 runs (107 atoms): 934 to 1,697 s each on 16 vCPUs (Intel Xeon).", "rev-vdW-DF2 relaxation, 2 runs (107 atoms): 1,023 to 2,084 s each on 16 vCPUs (AMD EPYC, Intel Xeon).", "rev-vdW-DF2 single point, 2 runs (107 atoms): 192 to 340 s each on 16 vCPUs (Intel Xeon).", "vdW-DF2 relaxation, 2 runs (107 atoms): 1,453 to 2,076 s each on 16 vCPUs (AMD EPYC, Intel Xeon).", "vdW-DF2 single point, 2 runs (107 atoms): 163 to 199 s each on 16 vCPUs (AMD EPYC)."]}